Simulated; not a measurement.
{"formula": "Li4RhHfO6", "space_group": "C2", "property": "orbital make-up of the electronic states", "method": {"name": "r²SCAN, with Löwdin's projections of the states", "program": "our DFT code", "known_error": "In our tests on 61 crystals, our DFT code and VASP agreed within 0.05 eV on a centre and 1 point on a share nine times in ten, but another choice of orbitals often changes a share by 10 to 60% of itself, and typically moves a centre by 0.1 eV, or by 0.3 for an early metal's d and 0.7 for a metal's p."}, "notes": ["Our DFT code projects the states on free atoms' orbitals, made orthogonal by Löwdin's method, and our own script averages over energy, so counts and shares are approximate.", "A shell's centre is the mean energy of the middle 80% of its filled states, over all its element's atoms, and its marks are the means around their 10% and 90% points. Its count includes its share of the bonds, so a formally empty shell has one too.", "What a shell has below the lowest energy that is counted, as in the 2s bands of N, O and F, is left out, so its count can be short.", "Energies are from the valence-band top, and states are counted down to −12 eV. A shell may have gaps between its marks, so its centre is a mean and needn't be a level. Weight in a distant band can pull a mark far out, and the centre too.", "The shares of the highest filled and the lowest empty state are means over any states that are degenerate with them. Those within 0.3 eV can differ, since a flatter band nearby can outweigh that state.", "The rest of the states lies in shells that aren't named, such as most elements' outer s, or in no orbital, as between the atoms. Most metals' empty p shells aren't projected on, so their neighbours' counts and shares take in part of that weight.", "These states are calculated without spin–orbit coupling, which would split Hf 5d.", "The remaining notes are on the crystal's structure and ground state.", "The magnetic orders were compared without spin–orbit coupling, which is strong on Rh, and can change which is lowest.", "r²SCAN can choose the wrong magnetic order, or give one to a crystal that really has none."], "caution": "The crystal's structure or ground state is in some doubt; see the notes after the results.", "structure": {"cell": {"a": 5.163, "b": 8.975, "c": 5.158, "beta": 108.72}, "sites": [["Li", "2a", 0, 0, 0], ["Li", "2a", 0, 0.3132, 0], ["Li", "2a", 0, 0.6839, 0], ["Li", "2b", 0, 0.1611, 0.5], ["Rh", "2b", 0, 0.8281, 0.5], ["Hf", "2b", 0, 0.4981, 0.5], ["O", "4c", 0.2338, 0.6658, 0.7428], ["O", "4c", 0.2429, 0.8326, 0.2668], ["O", "4c", 0.2423, 0.9863, 0.7355]], "relaxed_in": "r²SCAN", "starting_structure": "a calculated one from the Open Quantum Materials Database"}, "values": {"filled_shells": {"Rh 4d": {"electrons_per_atom": 7.0, "centre_eV": -3.41, "lower_mark_eV": -5.8, "upper_mark_eV": -0.3}, "Hf 5d": {"electrons_per_atom": 1.8, "centre_eV": -4.21, "lower_mark_eV": -5.7, "upper_mark_eV": -2.3}, "O 2p": {"electrons_per_atom": 5.0, "centre_eV": -3.19, "lower_mark_eV": -5.4, "upper_mark_eV": -1.3}}, "shares_within_0.3_eV_of_the_valence_band_top_percent": {"Rh 4d": 52, "O 2p": 45, "Hf 5d": 1, "the rest": 3}, "shares_within_0.3_eV_of_the_conduction_band_bottom_percent": {"Rh 4d": 58, "O 2p": 39, "Hf 5d": 1, "the rest": 3}, "shares_of_the_highest_filled_state_percent": {"Rh 4d": 51, "O 2p": 45, "Hf 5d": 1, "the rest": 3}, "shares_of_the_lowest_empty_state_percent": {"Rh 4d": 60, "O 2p": 36, "Hf 5d": 1, "the rest": 3}, "other_spins_edge_below_the_valence_band_top_eV": 0.21, "other_spins_edge_above_the_conduction_band_bottom_eV": 2.11, "top_and_bottom_have_opposite_spins": false}, "ground_state": {"method": "r²SCAN", "program": "our DFT code", "energy_above_hull_meV_per_atom": 29, "magnetic_order": "ferromagnetic", "kind_of_order_is_decided_in_this_method": false}, "notes_on_the_results": {"notes": ["The remaining notes are on the crystal's structure and ground state.", "The magnetic order is undecided, since an order that lay near or below parallel spins in rougher runs has no final run on this structure.", "A distortion to a lower symmetry strains the crystal by up to 0.3% and shifts atoms by up to 0.04 Å, which is averaged out in the structure that is given.", "Without a U, the gap in r²SCAN of a compound with moments on an open d shell can be several times too narrow."]}, "run_times": {"this_property": ["Our DFT code, r²SCAN single point with density of states (24 atoms, 144 k-points, 924-point k-mesh for the density of states, spin-polarised): 8.6 min on 16 vCPUs (Intel Xeon)."]}}